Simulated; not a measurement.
{"formula": "YSc3C2Se2", "space_group": "P3m1", "property": "electric field gradients and quadrupole couplings", "method": {"name": "r²SCAN", "program": "dft", "known_error": "In our tests on 74 crystals, 83 quadrupole couplings of various elements lay typically 10% from the measured ones, and within 25% four times in five, though small ones can be far off."}, "notes": ["The gradients are for atoms at rest. Vzz is the tensor's principal value of largest size. A coupling is the size of eQVzz/h, for the isotope's tabulated quadrupole moment Q (Stone, IAEA, INDC(NDS)-0833, 2021). A site's number counts its element's sites in the structure's order."], "caution": "Some of these results are doubtful; see the notes after them.", "values": {"sites": {"Y": {"Vzz_1e21_V_per_m2": 0.02}, "Sc1": {"Vzz_1e21_V_per_m2": 0.38, "asymmetry": 0.0, "Vzz_axis": "along c", "isotope": "45Sc", "quadrupole_coupling_size_MHz": 2.03, "highest_NQR_line_MHz": 0.436}, "Sc2": {"Vzz_1e21_V_per_m2": 0.52, "asymmetry": 0.0, "Vzz_axis": "along c", "isotope": "45Sc", "quadrupole_coupling_size_MHz": 2.79, "highest_NQR_line_MHz": 0.597}, "Sc3": {"Vzz_1e21_V_per_m2": 0.23, "asymmetry": 0.0, "Vzz_axis": "along c", "isotope": "45Sc", "quadrupole_coupling_size_MHz": 1.21, "highest_NQR_line_MHz": 0.259}, "C1": {"Vzz_1e21_V_per_m2": 0.2, "asymmetry": 0.0}, "C2": {"Vzz_1e21_V_per_m2": 0.36, "asymmetry": 0.0}, "Se1": {"Vzz_1e21_V_per_m2": 4.48, "asymmetry": 0.0}, "Se2": {"Vzz_1e21_V_per_m2": 6.36, "asymmetry": 0.0}}}, "structure": {"cell": {"a": 3.576, "c": 12.533}, "sites": [["Y", "1a", 0, 0, 0], ["Sc", "1a", 0, 0, 0.3099], ["Sc", "1b", "1/3", "2/3", 0.5009], ["Sc", "1b", "1/3", "2/3", 0.7957], ["C", "1c", "2/3", "1/3", 0.4058], ["C", "1c", "2/3", "1/3", 0.8923], ["Se", "1a", 0, 0, 0.6487], ["Se", "1b", "1/3", "2/3", 0.1636]], "relaxed_in": "r²SCAN", "starting_structure": "a calculated one from the Open Quantum Materials Database"}, "ground_state": {"method": "r²SCAN", "program": "dft", "energy_above_hull_meV_per_atom": 28, "magnetic_order": "none"}, "notes_on_the_results": {"notes": ["At Y, C1, C2, Se1 and Se2, a coarser mesh of k-points may change the gradient by up to a quarter, or by 0.04 × 10²¹ V/m² where it is small.", "At Y the asymmetry comes out as 0.00. Only Vzz is given as a value, and it shows only that the gradient is near zero, since in a metal so small a one may be mostly the k-mesh's noise.", "The remaining notes are on the crystal's structure and ground state.", "The ground state's bands, in r²SCAN, touch or overlap only slightly, and that functional can close a real gap."]}, "run_times": {"this_property": ["r²SCAN single point with electric field gradients, 2 runs (8 atoms): 14 s (1,620 k-points) and 22 s (3,549 k-points) on 16 vCPUs (AMD EPYC)."]}}